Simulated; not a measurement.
{"series": "Core levels after adsorption of HNEtMe on hydroxylated amorphous oxides", "what_changes": "the oxide", "about": "These values are gathered from the members' own records, and the series may have further members that aren't given here. A pair of members is compared in the methods that have both. The methods disagree on it if two put it in opposite orders, each by more than any stated margin, and it's otherwise too close to tell if one is within that margin. Signs are counted likewise. A percentage is null where the mean size is within the margin. Agreement between methods doesn't show that they're right.", "quantities": [{"quantity": "N 1s binding energy from the clean face's vacuum level, in eV", "methods_and_checks": ["Plane-wave PAW DFT in VASP 6.6.1, as the difference of total energies with and without a core hole, corrected on a surface for the hole's periodic images. Each functional takes the same structure, which r²SCAN+rVV10 in our DFT code relaxed, mostly from a learned potential's proposal. Each element's binding energies are tied to one measured line, so the functionals' agreement on their size shows little, and it's their changes between members that test them. The runs have a frozen core, and on our test molecules r²SCAN's 2p shifts of Al, Si, P and S were on average 6 to 7% larger than all-electron PySCF's, by up to 0.6 eV, and some metals' were off by as large a share or more. A small shift whose initial- and final-state parts nearly cancel can be off by a larger one. A member with unlike atoms of an element gives the sort that its note names. Unless the quantity names an element, that atom can be of another element from one member to the next, as the one that binds comes first. Outside metals each face has its own zero, its vacuum level, so a change of binding energy between faces includes that of their potentials, and spectra wouldn't show it as it stands. Members can differ in their site and coverage, and their own records have the known errors."], "members": [{"member": "amorphous Al₂O₃ with 7.2 OH per nm²", "note": "1s of N in HNEtMe, bonded to H and 2 C, and to Al of the surface", "r²SCAN": 405.59, "HSE06": 405.69, "PBEsol": 405.62}, {"member": "amorphous SiO₂ with 4.1 OH per nm²", "note": "1s of N in HNEtMe (which has no bond to the surface), bonded to H and 2 C; its sort is unchecked against measurements", "r²SCAN": 405.3, "HSE06": 405.35, "PBEsol": 405.34}, {"member": "amorphous HfO₂ with 6.7 OH per nm²", "note": "1s of N in HNEtMe, bonded to H and 2 C, and to Hf of the surface; its sort is unchecked against measurements", "r²SCAN": 404.5, "HSE06": 404.59, "PBEsol": 404.52}], "agreement": {"margin": 0.1, "all methods": {"on_each_member's_sign": {"agree": 3, "disagree": 0}, "on_each_pair's_order": {"agree": 3, "disagree": 0}}, "HSE06 against r²SCAN": {"on_each_member's_sign": {"agree": 3, "disagree": 0}, "on_each_pair's_order": {"agree": 3, "disagree": 0}, "mean_difference": 0.08, "mean_absolute_difference_as_percent_of_the_mean_size": 0.0, "mean_absolute_difference_in_changes_between_members_as_percent_of_their_mean_size": 4.6}, "PBEsol against r²SCAN": {"on_each_member's_sign": {"agree": 3, "disagree": 0}, "on_each_pair's_order": {"agree": 3, "disagree": 0}, "mean_difference": 0.03, "mean_absolute_difference_as_percent_of_the_mean_size": 0.0, "mean_absolute_difference_in_changes_between_members_as_percent_of_their_mean_size": 1.8}}}, {"quantity": "shift from free HNEtMe's N bonded to H and 2 C, in eV", "methods_and_checks": ["Plane-wave PAW DFT in VASP 6.6.1, as the difference of total energies with and without a core hole, corrected on a surface for the hole's periodic images. Each functional takes the same structure, which r²SCAN+rVV10 in our DFT code relaxed, mostly from a learned potential's proposal. Each element's binding energies are tied to one measured line, so the functionals' agreement on their size shows little, and it's their changes between members that test them. The runs have a frozen core, and on our test molecules r²SCAN's 2p shifts of Al, Si, P and S were on average 6 to 7% larger than all-electron PySCF's, by up to 0.6 eV, and some metals' were off by as large a share or more. A small shift whose initial- and final-state parts nearly cancel can be off by a larger one. A member with unlike atoms of an element gives the sort that its note names. Unless the quantity names an element, that atom can be of another element from one member to the next, as the one that binds comes first. Outside metals each face has its own zero, its vacuum level, so a change of binding energy between faces includes that of their potentials, and spectra wouldn't show it as it stands. Members can differ in their site and coverage, and their own records have the known errors."], "members": [{"member": "amorphous Al₂O₃ with 7.2 OH per nm²", "note": "1s of N in HNEtMe, bonded to H and 2 C, and to Al of the surface; counted from free HNEtMe's N bonded to H and 2 C", "r²SCAN": 0.95, "HSE06": 1.03, "PBEsol": 0.88}, {"member": "amorphous SiO₂ with 4.1 OH per nm²", "note": "1s of N in HNEtMe (which has no bond to the surface), bonded to H and 2 C; counted from free HNEtMe's N bonded to H and 2 C; its sort is unchecked against measurements", "r²SCAN": 0.66, "HSE06": 0.7, "PBEsol": 0.6}, {"member": "amorphous HfO₂ with 6.7 OH per nm²", "note": "1s of N in HNEtMe, bonded to H and 2 C, and to Hf of the surface; counted from free HNEtMe's N bonded to H and 2 C; its sort is unchecked against measurements", "r²SCAN": -0.14, "HSE06": -0.07, "PBEsol": -0.22}], "agreement": {"margin": 0.1, "all methods": {"on_each_member's_sign": {"agree": 2, "disagree": 0, "too_close_to_tell": 1}, "on_each_pair's_order": {"agree": 3, "disagree": 0}}, "HSE06 against r²SCAN": {"on_each_member's_sign": {"agree": 2, "disagree": 0, "too_close_to_tell": 1}, "on_each_pair's_order": {"agree": 3, "disagree": 0}, "mean_difference": 0.0633, "mean_absolute_difference_as_percent_of_the_mean_size": 10.9, "mean_absolute_difference_in_changes_between_members_as_percent_of_their_mean_size": 3.7}, "PBEsol against r²SCAN": {"on_each_member's_sign": {"agree": 3, "disagree": 0}, "on_each_pair's_order": {"agree": 3, "disagree": 0}, "mean_difference": -0.07, "mean_absolute_difference_as_percent_of_the_mean_size": 12.0, "mean_absolute_difference_in_changes_between_members_as_percent_of_their_mean_size": 1.8}}}, {"quantity": "C 1s binding energy from the clean face's vacuum level, in eV", "methods_and_checks": ["Plane-wave PAW DFT in VASP 6.6.1, as the difference of total energies with and without a core hole, corrected on a surface for the hole's periodic images. Each functional takes the same structure, which r²SCAN+rVV10 in our DFT code relaxed, mostly from a learned potential's proposal. Each element's binding energies are tied to one measured line, so the functionals' agreement on their size shows little, and it's their changes between members that test them. The runs have a frozen core, and on our test molecules r²SCAN's 2p shifts of Al, Si, P and S were on average 6 to 7% larger than all-electron PySCF's, by up to 0.6 eV, and some metals' were off by as large a share or more. A small shift whose initial- and final-state parts nearly cancel can be off by a larger one. A member with unlike atoms of an element gives the sort that its note names. Unless the quantity names an element, that atom can be of another element from one member to the next, as the one that binds comes first. Outside metals each face has its own zero, its vacuum level, so a change of binding energy between faces includes that of their potentials, and spectra wouldn't show it as it stands. Members can differ in their site and coverage, and their own records have the known errors."], "members": [{"member": "amorphous Al₂O₃ with 7.2 OH per nm²", "note": "1s of C in HNEtMe, bonded to 3 H and N", "r²SCAN": 291.36, "HSE06": 291.41, "PBEsol": 291.26}, {"member": "amorphous SiO₂ with 4.1 OH per nm²", "note": "1s of C in HNEtMe (which has no bond to the surface), bonded to 2 H, N and C; its sort is unchecked against measurements", "r²SCAN": 291.45, "HSE06": 291.48, "PBEsol": 291.42}, {"member": "amorphous HfO₂ with 6.7 OH per nm²", "note": "1s of C in HNEtMe, bonded to 3 H and N; its sort is unchecked against measurements", "r²SCAN": 290.45, "HSE06": 290.5, "PBEsol": 290.34}]}, {"quantity": "shift from free HNEtMe's C bonded to 3 H and N, in eV", "methods_and_checks": ["Plane-wave PAW DFT in VASP 6.6.1, as the difference of total energies with and without a core hole, corrected on a surface for the hole's periodic images. Each functional takes the same structure, which r²SCAN+rVV10 in our DFT code relaxed, mostly from a learned potential's proposal. Each element's binding energies are tied to one measured line, so the functionals' agreement on their size shows little, and it's their changes between members that test them. The runs have a frozen core, and on our test molecules r²SCAN's 2p shifts of Al, Si, P and S were on average 6 to 7% larger than all-electron PySCF's, by up to 0.6 eV, and some metals' were off by as large a share or more. A small shift whose initial- and final-state parts nearly cancel can be off by a larger one. A member with unlike atoms of an element gives the sort that its note names. Unless the quantity names an element, that atom can be of another element from one member to the next, as the one that binds comes first. Outside metals each face has its own zero, its vacuum level, so a change of binding energy between faces includes that of their potentials, and spectra wouldn't show it as it stands. Members can differ in their site and coverage, and their own records have the known errors."], "members": [{"member": "amorphous Al₂O₃ with 7.2 OH per nm²", "note": "1s of C in HNEtMe, bonded to 3 H and N; counted from free HNEtMe's C bonded to 3 H and N", "r²SCAN": 0.05, "HSE06": 0.08, "PBEsol": -0.05}, {"member": "amorphous SiO₂ with 4.1 OH per nm²", "note": "1s of C in HNEtMe (which has no bond to the surface), bonded to 3 H and N; counted from free HNEtMe's C bonded to 3 H and N; its sort is unchecked against measurements", "r²SCAN": 0.11, "HSE06": 0.11, "PBEsol": 0.04}, {"member": "amorphous HfO₂ with 6.7 OH per nm²", "note": "1s of C in HNEtMe, bonded to 3 H and N; counted from free HNEtMe's C bonded to 3 H and N; its sort is unchecked against measurements", "r²SCAN": -0.86, "HSE06": -0.82, "PBEsol": -0.98}], "agreement": {"margin": 0.1, "all methods": {"on_each_member's_sign": {"agree": 1, "disagree": 0, "too_close_to_tell": 2}, "on_each_pair's_order": {"agree": 2, "disagree": 0, "too_close_to_tell": 1}}, "HSE06 against r²SCAN": {"on_each_member's_sign": {"agree": 2, "disagree": 0, "too_close_to_tell": 1}, "on_each_pair's_order": {"agree": 2, "disagree": 0, "too_close_to_tell": 1}, "mean_difference": 0.0233, "mean_absolute_difference_as_percent_of_the_mean_size": 6.9, "mean_absolute_difference_in_changes_between_members_as_percent_of_their_mean_size": 4.1}, "PBEsol against r²SCAN": {"on_each_member's_sign": {"agree": 1, "disagree": 0, "too_close_to_tell": 2}, "on_each_pair's_order": {"agree": 2, "disagree": 0, "too_close_to_tell": 1}, "mean_difference": -0.0967, "mean_absolute_difference_as_percent_of_the_mean_size": 28.4, "mean_absolute_difference_in_changes_between_members_as_percent_of_their_mean_size": 5.2}}}, {"quantity": "shift from free HNEtMe's C bonded to 2 H, N and C, in eV", "methods_and_checks": ["Plane-wave PAW DFT in VASP 6.6.1, as the difference of total energies with and without a core hole, corrected on a surface for the hole's periodic images. Each functional takes the same structure, which r²SCAN+rVV10 in our DFT code relaxed, mostly from a learned potential's proposal. Each element's binding energies are tied to one measured line, so the functionals' agreement on their size shows little, and it's their changes between members that test them. The runs have a frozen core, and on our test molecules r²SCAN's 2p shifts of Al, Si, P and S were on average 6 to 7% larger than all-electron PySCF's, by up to 0.6 eV, and some metals' were off by as large a share or more. A small shift whose initial- and final-state parts nearly cancel can be off by a larger one. A member with unlike atoms of an element gives the sort that its note names. Unless the quantity names an element, that atom can be of another element from one member to the next, as the one that binds comes first. Outside metals each face has its own zero, its vacuum level, so a change of binding energy between faces includes that of their potentials, and spectra wouldn't show it as it stands. Members can differ in their site and coverage, and their own records have the known errors."], "members": [{"member": "amorphous Al₂O₃ with 7.2 OH per nm²", "note": "1s of C in HNEtMe, bonded to 2 H, N and C; counted from free HNEtMe's C bonded to 2 H, N and C", "r²SCAN": -0.08, "HSE06": -0.04, "PBEsol": -0.17}, {"member": "amorphous SiO₂ with 4.1 OH per nm²", "note": "1s of C in HNEtMe (which has no bond to the surface), bonded to 2 H, N and C; counted from free HNEtMe's C bonded to 2 H, N and C; its sort is unchecked against measurements", "r²SCAN": 0.13, "HSE06": 0.13, "PBEsol": 0.05}, {"member": "amorphous HfO₂ with 6.7 OH per nm²", "note": "1s of C in HNEtMe, bonded to 2 H, N and C; counted from free HNEtMe's C bonded to 2 H, N and C; its sort is unchecked against measurements", "r²SCAN": -0.65, "HSE06": -0.62, "PBEsol": -0.74}], "agreement": {"margin": 0.1, "all methods": {"on_each_member's_sign": {"agree": 1, "disagree": 0, "too_close_to_tell": 2}, "on_each_pair's_order": {"agree": 3, "disagree": 0}}, "HSE06 against r²SCAN": {"on_each_member's_sign": {"agree": 2, "disagree": 0, "too_close_to_tell": 1}, "on_each_pair's_order": {"agree": 3, "disagree": 0}, "mean_difference": 0.0233, "mean_absolute_difference_as_percent_of_the_mean_size": 8.1, "mean_absolute_difference_in_changes_between_members_as_percent_of_their_mean_size": 5.1}, "PBEsol against r²SCAN": {"on_each_member's_sign": {"agree": 1, "disagree": 0, "too_close_to_tell": 2}, "on_each_pair's_order": {"agree": 3, "disagree": 0}, "mean_difference": -0.0867, "mean_absolute_difference_as_percent_of_the_mean_size": 30.2, "mean_absolute_difference_in_changes_between_members_as_percent_of_their_mean_size": 1.3}}}, {"quantity": "shift from free HNEtMe's C bonded to 3 H and C, in eV", "methods_and_checks": ["Plane-wave PAW DFT in VASP 6.6.1, as the difference of total energies with and without a core hole, corrected on a surface for the hole's periodic images. Each functional takes the same structure, which r²SCAN+rVV10 in our DFT code relaxed, mostly from a learned potential's proposal. Each element's binding energies are tied to one measured line, so the functionals' agreement on their size shows little, and it's their changes between members that test them. The runs have a frozen core, and on our test molecules r²SCAN's 2p shifts of Al, Si, P and S were on average 6 to 7% larger than all-electron PySCF's, by up to 0.6 eV, and some metals' were off by as large a share or more. A small shift whose initial- and final-state parts nearly cancel can be off by a larger one. A member with unlike atoms of an element gives the sort that its note names. Unless the quantity names an element, that atom can be of another element from one member to the next, as the one that binds comes first. Outside metals each face has its own zero, its vacuum level, so a change of binding energy between faces includes that of their potentials, and spectra wouldn't show it as it stands. Members can differ in their site and coverage, and their own records have the known errors."], "members": [{"member": "amorphous Al₂O₃ with 7.2 OH per nm²", "note": "1s of C in HNEtMe, bonded to 3 H and C; counted from free HNEtMe's C bonded to 3 H and C", "r²SCAN": 0.03, "HSE06": 0.06, "PBEsol": -0.05}, {"member": "amorphous SiO₂ with 4.1 OH per nm²", "note": "1s of C in HNEtMe (which has no bond to the surface), bonded to 3 H and C; counted from free HNEtMe's C bonded to 3 H and C; its sort is unchecked against measurements", "r²SCAN": -0.45, "HSE06": -0.45, "PBEsol": -0.54}, {"member": "amorphous HfO₂ with 6.7 OH per nm²", "note": "1s of C in HNEtMe, bonded to 3 H and C; counted from free HNEtMe's C bonded to 3 H and C; its sort is unchecked against measurements", "r²SCAN": -0.86, "HSE06": -0.84, "PBEsol": -0.96}], "agreement": {"margin": 0.1, "all methods": {"on_each_member's_sign": {"agree": 2, "disagree": 0, "too_close_to_tell": 1}, "on_each_pair's_order": {"agree": 3, "disagree": 0}}, "HSE06 against r²SCAN": {"on_each_member's_sign": {"agree": 2, "disagree": 0, "too_close_to_tell": 1}, "on_each_pair's_order": {"agree": 3, "disagree": 0}, "mean_difference": 0.0167, "mean_absolute_difference_as_percent_of_the_mean_size": 3.7, "mean_absolute_difference_in_changes_between_members_as_percent_of_their_mean_size": 3.4}, "PBEsol against r²SCAN": {"on_each_member's_sign": {"agree": 2, "disagree": 0, "too_close_to_tell": 1}, "on_each_pair's_order": {"agree": 3, "disagree": 0}, "mean_difference": -0.09, "mean_absolute_difference_as_percent_of_the_mean_size": 20.1, "mean_absolute_difference_in_changes_between_members_as_percent_of_their_mean_size": 2.2}}}, {"quantity": "shift from the substrate's own line, of a surface atom that the species has changed, in eV", "methods_and_checks": ["Plane-wave PAW DFT in VASP 6.6.1, as the difference of total energies with and without a core hole, corrected on a surface for the hole's periodic images. Each functional takes the same structure, which r²SCAN+rVV10 in our DFT code relaxed, mostly from a learned potential's proposal. Each element's binding energies are tied to one measured line, so the functionals' agreement on their size shows little, and it's their changes between members that test them. The runs have a frozen core, and on our test molecules r²SCAN's 2p shifts of Al, Si, P and S were on average 6 to 7% larger than all-electron PySCF's, by up to 0.6 eV, and some metals' were off by as large a share or more. A small shift whose initial- and final-state parts nearly cancel can be off by a larger one. A member with unlike atoms of an element gives the sort that its note names. Unless the quantity names an element, that atom can be of another element from one member to the next, as the one that binds comes first. Outside metals each face has its own zero, its vacuum level, so a change of binding energy between faces includes that of their potentials, and spectra wouldn't show it as it stands. Members can differ in their site and coverage, and their own records have the known errors."], "members": [{"member": "amorphous Al₂O₃ with 7.2 OH per nm²", "note": "2p3/2 of surface Al bonded to 5 O, and to N of the species", "r²SCAN": 0.46, "HSE06": 0.47, "PBEsol": 0.43}, {"member": "amorphous HfO₂ with 6.7 OH per nm²", "note": "4f7/2 of surface Hf bonded to 6 O, and to N of the species; its sort is unchecked against measurements", "r²SCAN": 0.21, "HSE06": 0.23, "PBEsol": 0.19}], "agreement": {"margin": 0.1, "all methods": {"on_each_member's_sign": {"agree": 2, "disagree": 0}, "on_each_pair's_order": {"agree": 1, "disagree": 0}}, "HSE06 against r²SCAN": {"on_each_member's_sign": {"agree": 2, "disagree": 0}, "on_each_pair's_order": {"agree": 1, "disagree": 0}, "mean_difference": 0.015, "mean_absolute_difference_as_percent_of_the_mean_size": 4.5, "mean_absolute_difference_in_changes_between_members_as_percent_of_their_mean_size": 4.0}, "PBEsol against r²SCAN": {"on_each_member's_sign": {"agree": 2, "disagree": 0}, "on_each_pair's_order": {"agree": 1, "disagree": 0}, "mean_difference": -0.025, "mean_absolute_difference_as_percent_of_the_mean_size": 7.5, "mean_absolute_difference_in_changes_between_members_as_percent_of_their_mean_size": 4.0}}}]}